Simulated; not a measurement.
{"film": "Rh", "face": "Rh(111)", "precursor": "Rh(acac)(CO)2", "co_reactants": ["H2O"], "abbreviations": {"Hacac": "acetylacetone (enol), C5H8O2", "acac": "acetylacetonate, C5H7O2"}, "about": "A calculated cycle of thermal atomic layer deposition (ALD), in growth on one face of the film itself, so it says nothing of nucleation on another material. Its values are calculated, and use a measurement only where they say so. The precursor and the process may never have been tried, and volatility wasn't calculated. * marks an adsorbed species, (g) a gas and (s) a solid. Formulas show which atoms are joined, and no multiple bonds.", "caveat": "In rev-vdW-DF2's tests of this slab with Cl, CO and an adatom, a finer k-mesh than the energies' moved an energy of adsorption by up to 0.01 eV (0.6%), a wider cell (where the site was the same) by 0.04 eV (2.1%), and more held layers by 0.06 eV (3.0%), where the percentages are of those energies' mean size. The clean slab has no moment in rev-vdW-DF2, but r²SCAN+rVV10 has a magnetic state that is 3 meV an atom lower, which isn't used.", "series": ["Thermal ALD on Rh(111) with H2O, in which the metal's precursor changes", "Thermal ALD on Rh(111) from Rh(acac)(CO)2, in which the co-reactant changes", "Thermal ALD from Rh(acac)(CO)2 and H2O, in which the film or its face changes"], "conditions": "Rh(acac)(CO)2 at 10 Pa for 2 s, then H2O at 100 Pa for 10 s, each followed by 5 s in vacuum.", "method": {"slab": "The slab was cut from the crystal at rev-vdW-DF2's lattice (a = 3.811 Å), and is 6.6 Å thick, with its lowest 50% of atoms held.", "dft": "Plane-wave PAW DFT in our DFT code. Each adsorbed fragment and each step was calculated alone on a slab about 11 to 14 Å wide. Learned potentials proposed poses and paths, and rev-vdW-DF2 gave the structures and the adsorbates' harmonic vibrations. r²SCAN+rVV10, optB88-vdW and RPBE are single points on those. optB88-vdW is close kin to rev-vdW-DF2, so their agreement shows little. RPBE has no dispersion, and can leave a molecule unbound on those structures, which acts as a false barrier to its landing, so its kinetics means little for bulky precursors.", "network": "The steps were listed by rule: the loss of each ligand, the scissions of small fragments, chosen transfers of H and of ligands, and the ways to volatile products. A step outside that list may be faster. A metal complex or silane that any of our cycles doses is taken only in the pose in which it lands, even where a step makes it on the face. Some have a form that is lower by 0.2 to about 2 eV, so such a step can be far too slow. A larger ligand breaks down only by the one or two routes that a rough search with the learned potential PET-MAD found easiest, and takes H in one order. That choice matters: for one Ru precursor, adding other cycles' carbon fragments cut the growth 7 to 600 times, and the precursor's own deposition thousands of times.", "rates": "Harmonic transition-state theory, on the adsorbates' own modes less a saddle's lowest, with those under 50 cm⁻¹ raised to that, and ideal gases with their full entropy. There's no tunnelling, and equivalent paths count once. Diffusion and a molecule's landing in its adsorbed state are assumed to have no barrier. An atom joins or leaves a solid, with no barrier, as a bare adatom. On a flat face a lone one usually lies well above the solid, so the last ligand may leave more easily at a real step or island. A metal atom can also do so with one of the face's O, as at a kink, and in a further run with one halogen. Either can give etching, which may or may not be real. Where DFT's layers of a compound film's own elements, or of Al or Zn, gather into islands, atoms also pass straight between those and the solids, which can speed etching as well as growth, though a step's values are a lone adatom's. Other atoms first have to leave theirs.", "simulation": "Our own mean-field rate equations, with 15 sites a nm² and nothing fitted to measurements, ran from the clean face for up to 100 cycles. Residues can go on building up for thousands, so even a growth that isn't marked as still changing may later fall, or stop. By-products never return, one with a metal, Si or B but no C or H leaves no faster than its vapour pressure in that functional allows (where it isn't also a reactant, and the calculated solids and 100 Pa of O2 can make it up; RPBE's is often many powers of ten above the others', and can give false etching), and the face keeps its structure. In a cycle, residues stay on top and block the face, and a solid that their chemical potentials favour is only noted. The precursor was also run by itself, on the steps that all its cycles on this face share, and once more with its metal's carbides, nitrides, oxides and phosphides free to grow and one atomic layer of the film within reach. Any carbon of its own can also become graphite, with no barrier, in a third such run, and in no other. In those three its own O, and its N except on a nitride, are crowded as its other fragments are. No other solid has a surface of its own, so the model can miss the growth of an oxide that ends a real window. The cycles ended sooner only where they repeated exactly, or were very slow to integrate. Any others are marked as still changing if their deposit varied by over 5% plus 0.005 atoms a nm² in the last 30, unless they swing. A swing's mean can depend on the time steps. Bare foreign adatoms that are under 1e-20 a site name no solid, unless the face also holds islands of them, or bare carbon chains.", "crowding": "A fragment's binding weakens as in DFT's layers of it, or of one with the same two or more atoms other than H, and steeply beyond the densest, which a small cell can make too sharp for a large ligand. Any other, and NH3, is raised by the layer's spreading pressure times its van der Waals footprint, and if it's volatile by at most its binding. Any attraction in DFT's layers is left out, unless single atoms gather into islands. A gas with a calculated vapour pressure counts as volatile above 1e-4 Pa, a sharp switch that can itself start or stop the growth. Only this cycle's own layers lend their curves, so another cycle on this face may crowd the same fragment differently. A molecule that may lie on top of the layer takes almost no room, so one that evaporates slowly can pile up past a layer. A metal complex's saddle is raised as its reactants are, and any other by the mean of its two sides. There are no hydrogen bonds between unlike species, so NH3 and H2O are hindered too much. In 5678 of our rev-vdW-DF2 calculations of a fragment or a saddle in a layer of another, made after this rule was chosen, the mean rise was 0.52 eV, and 0.80 eV by this rule, whose mean error was 0.50 eV (77% of the rises' mean size). 40% of those layers were of O, CO, Cl or F, and 75% on pure metals. A full layer can jam, since a step's products need their whole size in it, which can give a false lack of growth. Growth can be very sensitive to those sizes: making one residue 7% smaller cut one cycle's a hundredfold, and giving fragments that differ only in H their own sizes, in place of one, moved some onsets by over 200 K, in several functionals alike. The model also assumes that H crowds only H, that bare metal atoms crowd only each other, that a co-reactant's own O, N, halogen, Si, B, Al or Zn species crowd only each other (but for O beside a halide or oxide precursor), and that all the rest crowd each other. In DFT's layers those groups do crowd each other. The assumption stands in for a real layer's defects and for reactions on top of it, so the groups' amounts can add up to more than a real face holds. One further run has a single group. Where a layer was calculated in two cells, and its lone fragment binds more strongly in the wider one than in the narrower, that gain is left out, as is any smaller repulsion."}, "checks_against_measurements": ["This model missed our pass mark against published processes (70% of each outcome right, and temperatures within 50 K, better than guessing their median and 75% in order). So did an earlier version, whose cases guided its changes. It ran at its own doses, on flat faces, and is fitted to no case, but wasn't built blind to any. Growth counted, self-limited or not, at any temperature that the paper tried, unless one foreign solid stayed favoured. The figures are rev-vdW-DF2's. Its new cases are too few for a pass. Of 6 processes that grew the metal, it grew it in 3, but all of those are just old cases with one more dose. In 6 that grew an oxide or a nitride, it grew no metal, but nothing else either. For 7 precursors, its temperatures of decomposition were a mean 219 K from the published ones (42% of the absolute temperature; +162 K with its sign), or 120 K (23%; +40 K) if their carbon can become graphite, against 85 K for guessing their median. Many of the published ones are only upper bounds, and one is disputed. On the old cases, which are no test of the changes, it grew the metal in 19 of the 24 that did (RPBE in 4, and rev-vdW-DF2 in 2 if every adsorbate crowds every other), and wrongly in 3 of the 11 that didn't. It was off by 78 K (16%; +58 K) in 18 lowest reported temperatures of growth, against 47 K for guessing, and by 267 K (50%; +255 K) in 8 of decomposition, or 126 K (24%; +37 K) with graphite, against 86 K. Temperatures outside 50 to 650 °C count as those ends, and without graphite 9 of the 15 precursors didn't decompose below 650 °C. Most of the processes that grew the metal burn the ligands of Ru, Rh or Ir, and none confirms the model's growth from a chloride, or of a silicide or an aluminide.", "Against the tabulated enthalpies of 26 whole reactions of 12 precursors (halides, carbonyls and RuO₄), for each molecule of precursor, the mean absolute error was 1.57 eV (47% of the mean size) in rev-vdW-DF2, 1.59 (47%) in r²SCAN+rVV10, 1.94 (57%) in optB88-vdW and 1.76 (52%) in RPBE. Every one was too far uphill in every method, so the methods' spread doesn't show this error. VASP repeated three of them in all but RPBE, and was a further 0.05 to 0.36 eV uphill (2% to 13% of the error). In rev-vdW-DF2, 93 differences between them of over 0.3 eV (5.1 on average) were 15% off, and 95% had the right sign. So rev-vdW-DF2 missed our pass mark (0.5 eV and 15%). For 3 that burn two precursors' ligands, the mean absolute error was 5.53 eV (8.9% of the mean size) in rev-vdW-DF2, 4.46 (7.1%) in r²SCAN+rVV10, 5.67 (9.1%) in optB88-vdW and 4.88 (7.8%) in RPBE. So rev-vdW-DF2 missed our pass mark (the same).", "Against 15 barriers of small molecules on Ru, Rh, Ir and NiAl, derived from measurements (three are those of functionals that match molecular beams, one of them RPBE), the mean absolute error was 0.41 eV (46% of the mean size) in rev-vdW-DF2, 0.50 (55%) in r²SCAN+rVV10, 0.35 (39%) in optB88-vdW and 0.16 (18%) in RPBE. On average rev-vdW-DF2 put the 7 from the gas 0.56 eV (77%) too low, the 5 splittings on the surface 0.29 eV (31%) too low and the 3 recombinations 0.28 eV (22%) too high. In rev-vdW-DF2, 29 differences between them of over 0.2 eV (0.87 on average) were 58% off, and 86% had the right sign. So rev-vdW-DF2 missed our pass mark (0.2 eV and 25%, with differences under 50% off and 85% right in sign). RPBE met it. Trends between faces are barely tested. No measured case had a halogen, a precursor or a large ligand, or was on Mo or a silicide.", "Against 9 binding energies of H, O and small molecules on Ru, Rh and Ir, derived from measurements, the mean absolute error was 0.33 eV (29% of the mean size) in rev-vdW-DF2, 0.49 (43%) in r²SCAN+rVV10, 0.33 (29%) in optB88-vdW and 0.29 (25%) in RPBE. In rev-vdW-DF2, all of them were too strong. RPBE's error is mostly that of NH₃ and two alkanes, which it binds too weakly or not at all. In rev-vdW-DF2, 7 differences between them of over 0.2 eV (0.61 on average) were 25% off, and 100% had the right sign. So rev-vdW-DF2 missed our pass mark (0.2 eV and 25%, with differences under 50% off and 85% right in sign). Trends between faces are barely tested. No measured case had a halogen, a precursor or a large ligand, or was on Mo or a compound."], "this_network": {"fragments": 54, "steps": {"with a saddle": 82}, "layers": 11}, "how_steps_are_given": "Each functional's list is the reaction energy and the barrier (electronic, in eV), and log10 of the rate constant per second at 200, 300 and 400 °C. All are for the bare face, and count from reactants that lie apart, so crowding changes them. A rate is the constant times each reactant's coverage, and a landing's is for one site at its dose's pressure. The bonds and the prefactor are rev-vdW-DF2's, and the prefactor goes with the electronic barrier at 300 °C. The lists of fastest steps rank only scissions, chosen transfers and desorption, and not additions or most other reverse steps, which may be faster.", "cycle": {"simulation": "rev-vdW-DF2's at 275 °C", "outcome": "self-limited growth", "its last cycle's balance for each Rh atom, to two figures, without traces but with side reactions, which an endless supply of gas can make huge": "Rh(acac)(CO)2(g) + 5.7 H2O(g) → Rh(s) + 0.1 CH2CO(g) + 3.3 CO2(g) + 0.23 C2H2(g) + 3 CO(g) + 8.9 H2(g)", "route": "One closed route along that cycle's net flows, for one unit of Rh. Others run beside it, so its net reaction needn't be the balance.", "net": {"reaction": "Rh(acac)(CO)2(g) + 6 H2O(g) → Rh(s) + 3 CO2(g) + 4 CO(g) + 19/2 H2(g)", "electronic energy, and free energy at 200, 300 and 400 °C with each gas at 1 bar, in eV": {"rev-vdW-DF2": [7.23, -0.33, -1.49, -2.68], "r²SCAN+rVV10": [8.28, 0.72, -0.44, -1.62], "optB88-vdW": [6.79, -0.76, -1.93, -3.11], "RPBE": [6.53, -1.03, -2.19, -3.37]}, "agreement": "The functionals agree on the sign at 300 °C, where they differ by up to 1.75 eV, or 116% of its mean size.", "by_other_methods": {"about": "Enthalpy at 298 K, partly from measurement. The gases and the solid's free atoms are in each method, in Gaussians, with rev-vdW-DF2's vibrations. The atoms condense by their elements' measured enthalpies of sublimation (CRC Handbook, 2000), and a compound forms from its elements in rev-vdW-DF2. It has no spin–orbit coupling, whose lowering of a heavy atom would put deposition further downhill. No rate or simulation uses it. Against the tabulated enthalpies of 12 reductions of gaseous halides and oxides by H₂, the mean absolute error was 0.46 eV (20% of the mean size) in ωB97M-V, 0.55 (23%) in ωB97M(2) and 0.35 (15%) in CCSD(T). So ωB97M-V missed our pass mark (0.5 eV and 15%). On the 26 reactions by which the slabs' methods were checked, the mean absolute error was 0.72 eV (21% of the mean size) in ωB97M-V, 0.85 (25%) in ωB97M(2) and 0.32 (9.4%) in CCSD(T). On the 3 that burn ligands, the mean absolute error was 1.68 eV (2.7% of the mean size) in ωB97M-V, 1.68 (2.7%) in ωB97M(2) and 0.32 (2.1%) in CCSD(T) (on the 1 that gave a value). No scored case had Rh or Ir.", "enthalpy_at_25_°C_eV": {"CCSD(T)": 5.0, "ωB97M-V": 4.83, "ωB97M(2)": 5.11}}}, "doses": [{"dose": "Rh(acac)(CO)2", "sum": "Rh(acac)(CO)2(g) → Rh(s) + 4 CO(g) + 2 H2(g) + 3 CH*", "steps": [{"step": "Rh(acac)(CO)2(g) → Rh(acac)(CO)2*", "rev-vdW-DF2": [-3.27, 0.0, 3.7, 3.7, 3.6], "r²SCAN+rVV10": [-3.95, 0.0, 3.7, 3.7, 3.6], "optB88-vdW": [-3.27, 0.0, 3.7, 3.7, 3.6], "RPBE": [-0.67, 0.0, 3.7, 3.1, 2.4]}, {"step": "Rh(acac)(CO)2* → Rh(CH3C(O)CHC(CH2)O)(CO)2* + H*", "rev-vdW-DF2": [-0.44, 0.35, 10.5, 10.9, 11.2], "r²SCAN+rVV10": [-0.55, 0.33, 10.7, 11.1, 11.4], "optB88-vdW": [-0.37, 0.43, 9.6, 10.2, 10.6], "RPBE": [-0.31, 0.42, 9.7, 10.3, 10.7], "bonds_at_the_saddle": "C–H 1.41 Å", "log10_prefactor": 14.0}, {"step": "Rh(CH3C(O)CHC(CH2)O)(CO)2* → Rh(CO)2* + CH3C(O)CHC(CH2)O*", "note": "Its top is the highest of several saddles.", "rev-vdW-DF2": [0.36, 1.0, 3.4, 5.2, 6.5], "r²SCAN+rVV10": [0.27, 1.09, 2.4, 4.4, 5.8], "optB88-vdW": [0.47, 1.01, 3.3, 5.2, 6.5], "RPBE": [0.46, 0.9, 4.5, 6.1, 7.3], "bonds_at_the_saddle": "Rh–O 2.11 Å", "log10_prefactor": 14.0}, {"step": "CH3C(O)CHC(CH2)O* → CH2C(O)CHC(CH2)O* + H*", "rev-vdW-DF2": [-0.4, 0.26, 10.7, 10.9, 11.1], "r²SCAN+rVV10": [-0.52, 0.2, 11.3, 11.4, 11.6], "optB88-vdW": [-0.29, 0.39, 9.3, 9.8, 10.2], "RPBE": [-0.12, 0.52, 7.9, 8.7, 9.2], "bonds_at_the_saddle": "C–H 1.44 Å", "log10_prefactor": 13.2}, {"step": "CH2C(O)CHC(CH2)O* → CH2C(O)CHC(CH)O* + H*", "rev-vdW-DF2": [0.54, 1.13, 3.2, 5.1, 6.4], "r²SCAN+rVV10": [0.63, 1.24, 2.0, 4.1, 5.5], "optB88-vdW": [0.62, 1.2, 2.4, 4.4, 5.8], "RPBE": [0.38, 0.99, 4.7, 6.3, 7.4], "bonds_at_the_saddle": "C–H 1.58 Å", "log10_prefactor": 15.0}, {"step": "CH2C(O)CHC(CH)O* → CH2C(O)CHCO* + CH*", "rev-vdW-DF2": [-0.68, 0.52, 7.8, 8.7, 9.4], "r²SCAN+rVV10": [-0.86, 0.52, 7.8, 8.7, 9.4], "optB88-vdW": [-0.59, 0.6, 7.0, 8.1, 8.8], "RPBE": [-0.45, 0.65, 6.4, 7.6, 8.4], "bonds_at_the_saddle": "C–C 1.82 Å", "log10_prefactor": 13.3}, {"step": "CH2C(O)CHCO* → CH2C(CH)O* + CO*", "rev-vdW-DF2": [-0.26, 0.82, 5.4, 6.9, 7.9], "r²SCAN+rVV10": [-0.28, 0.91, 4.4, 6.1, 7.3], "optB88-vdW": [-0.23, 0.81, 5.5, 7.0, 8.0], "RPBE": [-0.44, 0.6, 7.7, 8.8, 9.6], "bonds_at_the_saddle": "C–C 1.83 Å", "log10_prefactor": 14.1}, {"step": "CH2C(CH)O* → CH2C(C)O* + H*", "rev-vdW-DF2": [-0.1, 0.45, 10.3, 10.9, 11.4], "r²SCAN+rVV10": [-0.17, 0.56, 9.1, 10.0, 10.6], "optB88-vdW": [-0.02, 0.47, 10.1, 10.8, 11.3], "RPBE": [-0.04, 0.23, 12.6, 12.9, 13.1], "bonds_at_the_saddle": "C–H 1.55 Å", "log10_prefactor": 14.9}, {"step": "Rh(CO)2* → Rh(CO)* + CO*", "rev-vdW-DF2": [0.16, 0.29, 10.0, 10.6, 11.0], "r²SCAN+rVV10": [0.25, 0.35, 9.4, 10.1, 10.5], "optB88-vdW": [0.13, 0.24, 10.6, 11.0, 11.4], "RPBE": [0.0, 0.12, 11.8, 12.0, 12.2], "bonds_at_the_saddle": "Rh–O 3.14 Å", "log10_prefactor": 13.1}, {"step": "CH2C(C)O* → CH2CO* + C*", "rev-vdW-DF2": [-0.29, 0.55, 8.4, 9.3, 10.0], "r²SCAN+rVV10": [-0.39, 0.65, 7.3, 8.5, 9.3], "optB88-vdW": [-0.27, 0.54, 8.5, 9.4, 10.1], "RPBE": [-0.27, 0.39, 10.1, 10.8, 11.2], "bonds_at_the_saddle": "C–C 1.99 Å", "log10_prefactor": 14.2}, {"step": "CH2CO* → CHCO* + H*", "rev-vdW-DF2": [-0.17, 0.5, 9.6, 10.3, 10.8], "r²SCAN+rVV10": [-0.14, 0.56, 8.9, 9.7, 10.3], "optB88-vdW": [-0.12, 0.55, 9.0, 9.8, 10.4], "RPBE": [-0.26, 0.4, 10.6, 11.2, 11.6], "bonds_at_the_saddle": "C–H 1.54 Å", "log10_prefactor": 14.7}, {"step": "CHCO* → CO* + CH*", "rev-vdW-DF2": [-1.19, 0.24, 11.0, 11.4, 11.7], "r²SCAN+rVV10": [-1.33, 0.2, 11.4, 11.8, 12.0], "optB88-vdW": [-1.13, 0.32, 10.1, 10.7, 11.0], "RPBE": [-1.11, 0.31, 10.2, 10.8, 11.1], "bonds_at_the_saddle": "C–C 1.59 Å", "log10_prefactor": 13.5}, {"step": "Rh(CO)* → Rh* + CO*", "rev-vdW-DF2": [0.14, 0.35, 9.2, 9.9, 10.3], "r²SCAN+rVV10": [0.17, 0.31, 9.6, 10.2, 10.6], "optB88-vdW": [0.18, 0.34, 9.3, 9.9, 10.4], "RPBE": [0.25, 0.42, 8.5, 9.3, 9.8], "bonds_at_the_saddle": "Rh–C 2.54 Å", "log10_prefactor": 12.9}, {"step": "CO* → CO(g)", "times": "4", "rev-vdW-DF2": [2.1, 2.1, -5.7, -1.9, 0.7], "r²SCAN+rVV10": [2.3, 2.3, -7.8, -3.7, -0.8], "optB88-vdW": [2.0, 2.0, -4.6, -1.0, 1.5], "RPBE": [1.58, 1.58, -0.2, 2.7, 4.6], "log10_prefactor": 16.6}, {"step": "C* + H* → CH*", "rev-vdW-DF2": [-0.28, 0.74, 5.5, 6.9, 7.8], "r²SCAN+rVV10": [-0.17, 0.82, 4.7, 6.2, 7.3], "optB88-vdW": [-0.35, 0.74, 5.5, 6.9, 7.9], "RPBE": [-0.37, 0.73, 5.6, 7.0, 8.0], "bonds_at_the_saddle": "C–H 1.61 Å", "log10_prefactor": 13.4}, {"step": "2 H* → H2*, with no saddle by assumption", "times": "2", "note": "Many starts of H2* fell apart as they relaxed on the learned potential PET-MAD, so the simulation lets it split and rejoin with no saddle, beside any path that has one. DFT didn't test that.", "reaction_energy_eV": {"rev-vdW-DF2": 0.57, "r²SCAN+rVV10": 0.62, "optB88-vdW": 0.53, "RPBE": 0.53}}, {"step": "H2* → H2(g)", "times": "2", "rev-vdW-DF2": [0.47, 0.47, 9.4, 10.2, 10.7], "r²SCAN+rVV10": [0.65, 0.65, 7.4, 8.6, 9.3], "optB88-vdW": [0.39, 0.39, 10.3, 10.9, 11.3], "RPBE": [0.22, 0.22, 12.0, 12.3, 12.6], "log10_prefactor": 14.3}, {"step": "Rh* → Rh(s)", "reaction_energy_eV": {"rev-vdW-DF2": -1.55, "r²SCAN+rVV10": -1.62, "optB88-vdW": -1.47, "RPBE": -1.36}}]}, {"dose": "H2O", "sum": "6 H2O(g) + 3 CH* → 3 CO2(g) + 15/2 H2(g)", "steps": [{"step": "H2O(g) → H2O*", "times": "6", "rev-vdW-DF2": [-0.5, 0.0, 5.3, 5.2, 5.2], "r²SCAN+rVV10": [-0.64, 0.0, 5.3, 5.2, 5.2], "optB88-vdW": [-0.51, 0.0, 5.3, 5.2, 5.2], "RPBE": [-0.08, 0.0, 3.7, 3.8, 3.9]}, {"step": "CH* → C* + H*", "times": "3", "rev-vdW-DF2": [0.28, 1.03, 3.5, 5.2, 6.4], "r²SCAN+rVV10": [0.17, 0.98, 3.9, 5.6, 6.8], "optB88-vdW": [0.35, 1.09, 2.8, 4.6, 5.9], "RPBE": [0.37, 1.1, 2.7, 4.5, 5.9], "bonds_at_the_saddle": "C–H 1.61 Å", "log10_prefactor": 14.2}, {"step": "2 H* → H2*", "times": "15/2", "rev-vdW-DF2": [0.57, 0.59, 7.6, 8.9, 9.8], "r²SCAN+rVV10": [0.62, 0.63, 7.1, 8.5, 9.4], "optB88-vdW": [0.53, 0.57, 8.1, 9.3, 10.1], "RPBE": [0.53, 0.55, 8.1, 9.3, 10.1], "bonds_at_the_saddle": "H–H 1.17 Å", "log10_prefactor": 14.1}, {"step": "H2* → H2(g)", "times": "15/2", "values": "as above"}, {"step": "CO2* → CO2(g)", "times": "3", "rev-vdW-DF2": [0.17, 0.17, 12.3, 12.4, 12.5], "r²SCAN+rVV10": [0.27, 0.27, 11.3, 11.6, 11.8], "optB88-vdW": [0.23, 0.23, 11.7, 11.9, 12.1], "RPBE": [-0.11, 0.0, 13.0, 13.1, 13.1], "log10_prefactor": 14.0}, {"step": "COH* → CO* + H*", "times": "3", "rev-vdW-DF2": [-0.71, 0.99, 3.8, 5.3, 6.4], "r²SCAN+rVV10": [-0.77, 1.05, 3.1, 4.8, 6.0], "optB88-vdW": [-0.72, 1.02, 3.5, 5.1, 6.2], "RPBE": [-0.72, 1.05, 3.1, 4.8, 6.0], "bonds_at_the_saddle": "O–H 1.34 Å", "log10_prefactor": 14.0}, {"step": "CO* + O* → CO2*", "times": "3", "rev-vdW-DF2": [0.95, 1.43, -2.1, 0.6, 2.5], "r²SCAN+rVV10": [1.12, 1.54, -3.2, -0.3, 1.7], "optB88-vdW": [0.86, 1.39, -1.6, 1.0, 2.9], "RPBE": [0.38, 1.36, -1.2, 1.3, 3.1], "bonds_at_the_saddle": "O–C 1.78 Å", "log10_prefactor": 13.2}, {"step": "H2O* + O* → 2 OH*", "times": "6", "rev-vdW-DF2": [0.26, 0.37, 8.8, 9.2, 9.6], "r²SCAN+rVV10": [0.11, 0.37, 8.7, 9.2, 9.5], "optB88-vdW": [0.26, 0.38, 8.7, 9.2, 9.5], "RPBE": [0.53, 0.53, 6.8, 7.7, 8.5], "bonds_at_the_saddle": "O–H 1.32 Å, H–O 1.14 Å", "log10_prefactor": 12.5}, {"step": "OH* + C* → COH*", "times": "3", "rev-vdW-DF2": [-0.53, 1.17, 0.6, 2.8, 4.3], "r²SCAN+rVV10": [-0.31, 1.38, -1.6, 1.0, 2.8], "optB88-vdW": [-0.53, 1.16, 0.8, 2.9, 4.4], "RPBE": [-0.81, 0.98, 2.7, 4.5, 5.8], "bonds_at_the_saddle": "C–O 2.10 Å", "log10_prefactor": 13.1}, {"step": "OH* → H* + O*", "times": "9", "rev-vdW-DF2": [-0.29, 1.0, 4.3, 5.8, 6.9], "r²SCAN+rVV10": [-0.29, 1.11, 3.1, 4.8, 6.1], "optB88-vdW": [-0.25, 1.05, 3.8, 5.4, 6.6], "RPBE": [-0.3, 0.97, 4.6, 6.1, 7.1], "bonds_at_the_saddle": "O–H 1.36 Å", "log10_prefactor": 14.6}]}]}, "competing_reactions": {"fastest_steps_of_each_reactant_and_ligand": {"Rh(acac)(CO)2*": [{"step": "Rh(acac)(CO)2* → Rh(acac)(CO)* + CO*", "rev-vdW-DF2": [-0.12, 0.24, 10.6, 11.0, 11.3], "r²SCAN+rVV10": [-0.1, 0.23, 10.6, 11.1, 11.4], "optB88-vdW": [-0.08, 0.25, 10.5, 10.9, 11.3], "RPBE": [-0.17, 0.24, 10.6, 11.0, 11.3], "bonds_at_the_saddle": "Rh–C 2.66 Å", "log10_prefactor": 13.1}, {"step": "Rh(acac)(CO)2* → Rh(CH3C(O)CHC(CH2)O)(CO)2* + H*", "values": "as above"}, {"step": "Rh(acac)(CO)2* → Rh(CO)2* + acac*", "note": "Its top is the highest of several saddles.", "rev-vdW-DF2": [0.21, 0.96, 3.4, 5.1, 6.4], "r²SCAN+rVV10": [0.13, 0.95, 3.4, 5.2, 6.4], "optB88-vdW": [0.35, 0.98, 3.1, 4.9, 6.2], "RPBE": [0.41, 0.9, 4.0, 5.6, 6.8], "bonds_at_the_saddle": "Rh–O 2.63 Å", "log10_prefactor": 13.6}, {"step": "Rh(acac)(CO)2* → Rh(acac)(CO)2(g)", "rev-vdW-DF2": [3.27, 3.27, -15.3, -9.2, -5.0], "r²SCAN+rVV10": [3.95, 3.95, -22.5, -15.2, -10.1], "optB88-vdW": [3.27, 3.27, -15.3, -9.3, -5.0], "RPBE": [0.67, 0.67, 12.4, 13.1, 13.1], "log10_prefactor": 19.5}], "H2O*": [{"step": "H2O* → H2O(g)", "rev-vdW-DF2": [0.5, 0.5, 10.1, 10.8, 11.3], "r²SCAN+rVV10": [0.64, 0.64, 8.6, 9.6, 10.2], "optB88-vdW": [0.51, 0.51, 10.0, 10.7, 11.2], "RPBE": [0.08, 0.08, 13.0, 13.1, 13.1], "log10_prefactor": 15.2}, {"step": "H2O* + O* → 2 OH*", "values": "as above"}, {"step": "acac* + H2O* → Hacac* + OH*", "rev-vdW-DF2": [0.08, 0.28, 8.1, 8.5, 8.8], "r²SCAN+rVV10": [0.0, 0.24, 8.5, 8.9, 9.1], "optB88-vdW": [0.11, 0.28, 8.1, 8.5, 8.8], "RPBE": [0.3, 0.45, 6.3, 7.0, 7.5], "bonds_at_the_saddle": "O–H 1.45 Å, O–H 1.05 Å", "log10_prefactor": 11.0}], "acac*": [{"step": "acac* → CH3C(O)CHC(CH2)O* + H*", "rev-vdW-DF2": [-0.29, 0.39, 10.5, 11.1, 11.4], "r²SCAN+rVV10": [-0.41, 0.32, 11.2, 11.6, 11.9], "optB88-vdW": [-0.25, 0.46, 9.8, 10.4, 10.9], "RPBE": [-0.26, 0.43, 10.1, 10.7, 11.2], "bonds_at_the_saddle": "C–H 1.42 Å", "log10_prefactor": 14.5}, {"step": "acac* + H2O* → Hacac* + OH*", "values": "as above"}], "CO*": [{"step": "CO* → CO(g)", "values": "as above"}, {"step": "CO* → C* + O*", "rev-vdW-DF2": [0.96, 2.8, -16.9, -11.8, -8.2], "r²SCAN+rVV10": [0.79, 2.83, -17.2, -12.1, -8.4], "optB88-vdW": [1.0, 2.84, -17.4, -12.2, -8.5], "RPBE": [1.24, 3.04, -19.5, -13.9, -10.0], "bonds_at_the_saddle": "C–O 1.86 Å", "log10_prefactor": 12.8}]}, "the_precursor_alone": {"about": "One dose and purge of the precursor on the clean face at 400 °C, in rev-vdW-DF2's simulation.", "gases_given_off_less_taken_up_per_nm2": {"CO(g)": 180, "H2(g)": 93, "C2H2(g)": 57, "Rh(acac)(CO)2(g)": -51, "CH2CO(g)": 30}, "left_on_each_nm2": {"C2*": 4.8, "C*": 1.1, "CHC*": 0.07}, "one_of_its_routes": "Rh(acac)(CO)2(g) → Rh(s) + CH2CO(g) + C2H2(g) + 3 CO(g) + 3/2 H2(g)", "steps": [{"step": "Rh(acac)(CO)2(g) → Rh(acac)(CO)2*", "values": "as above"}, {"step": "Rh(acac)(CO)2* → Rh(CH3C(O)CHC(CH2)O)(CO)2* + H*", "values": "as above"}, {"step": "Rh(CH3C(O)CHC(CH2)O)(CO)2* → Rh(CO)2* + CH3C(O)CHC(CH2)O*", "values": "as above"}, {"step": "CH3C(O)CHC(CH2)O* → CH2C(O)CHC(CH2)O* + H*", "values": "as above"}, {"step": "CH2C(O)CHC(CH2)O* → CH2C(O)CHC(CH)O* + H*", "values": "as above"}, {"step": "CH2C(O)CHC(CH)O* → CH2C(O)CHCO* + CH*", "values": "as above"}, {"step": "CH2C(O)CHCO* → CH2C(CH)O* + CO*", "values": "as above"}, {"step": "CH2C(CH)O* → CH2C(C)O* + H*", "values": "as above"}, {"step": "Rh(CO)2* → Rh(CO)* + CO*", "values": "as above"}, {"step": "CH2C(C)O* → CH2CO* + C*", "values": "as above"}, {"step": "CH2CO* → CH2CO(g)", "rev-vdW-DF2": [1.78, 1.78, -0.5, 2.7, 4.9], "r²SCAN+rVV10": [2.08, 2.08, -3.7, 0.0, 2.6], "optB88-vdW": [1.71, 1.71, 0.2, 3.3, 5.4], "RPBE": [0.81, 0.81, 9.8, 11.2, 12.1], "log10_prefactor": 18.3}, {"step": "Rh(CO)* → Rh* + CO*", "values": "as above"}, {"step": "CO* → CO(g)", "times": "3", "values": "as above"}, {"step": "C* + H* → CH*", "values": "as above"}, {"step": "2 CH* → C2H2*", "rev-vdW-DF2": [0.46, 1.14, 0.6, 2.8, 4.3], "r²SCAN+rVV10": [0.57, 1.21, -0.1, 2.1, 3.7], "optB88-vdW": [0.4, 1.13, 0.7, 2.9, 4.4], "RPBE": [0.4, 1.13, 0.8, 2.9, 4.4], "bonds_at_the_saddle": "C–C 2.31 Å", "log10_prefactor": 12.8}, {"step": "C2H2* → C2H2(g)", "rev-vdW-DF2": [2.86, 2.86, -13.0, -7.8, -4.2], "r²SCAN+rVV10": [3.15, 3.15, -16.1, -10.4, -6.4], "optB88-vdW": [2.71, 2.71, -11.5, -6.6, -3.1], "RPBE": [2.1, 2.1, -5.0, -1.2, 1.5], "log10_prefactor": 17.3}, {"step": "2 H* → H2*", "times": "3/2", "values": "as above"}, {"step": "H2* → H2(g)", "times": "3/2", "values": "as above"}, {"step": "Rh* → Rh(s)", "values": "as above"}]}, "by_thermodynamics": {"about": "Each reactant's most favourable overall reaction by itself or with the film, whatever its rate, among the calculated solids and this network's gases, by rev-vdW-DF2's free energy at 300 °C.", "Rh(acac)(CO)2": {"reaction": "Rh(acac)(CO)2(g) → Rh(s) + 13/4 C(s) + 2 CO2(g) + 7/4 CH4(g)", "electronic energy, and free energy at 200, 300 and 400 °C with each gas at 1 bar, in eV": {"rev-vdW-DF2": [-2.56, -4.16, -4.47, -4.76], "r²SCAN+rVV10": [-2.56, -4.16, -4.46, -4.75], "optB88-vdW": [-2.48, -4.07, -4.38, -4.67], "RPBE": [-2.2, -3.8, -4.1, -4.4]}, "agreement": "The functionals agree on the sign at 300 °C, where they differ by up to 0.37 eV, or 9% of its mean size."}, "H2O": "none"}, "decomposition_in_the_gas": {"method": "Single points in Gaussian bases in our DFT code, on PBE0-D3(BJ) structures, for the single steps that a search with the learned potential OrbMol-v2 found likeliest. Saddles have transition-state theory's rates, and bonds that break without one a ceiling, from rejoining at every collision. The rates are for 10 Pa of the vapour in 100 Pa of N2, and are forward ones alone, so less is lost where the products rejoin. Surfaces, chains and routes of several steps aren't counted, and can be far faster. Against 5 measured rates of silanes' and aluminium alkyls' eliminations at high pressure, the rates were off by a mean factor of 18.1 in ωB97M-V, 19.8 in PBE0-D3(BJ) and 86.0 in r²SCAN-D4. As free-energy barriers, in ωB97M-V, 8 differences between them of over 0.2 eV (0.68 on average) were 29% off, and 100% had the right sign. So ωB97M-V missed our pass mark (tenfold, with differences under 50% off and 85% right in sign). No transition metal's rate was checked, nor the slowing at low pressure. These rates aren't in the simulation.", "Rh(acac)(CO)2": {"no_result": "It isn't given here."}, "H2O": {"fastest_at_400_°C": "H2O → OH + H", "log10 of a ceiling on the calculated channels' forward rate per second at 200, 300 and 400 °C": {"ωB97M-V": [-45.4, -36.0, -29.4], "PBE0-D3(BJ)": [-44.1, -35.0, -28.5], "r²SCAN-D4": [-44.1, -34.9, -28.5], "ωB97M(2)": [-45.7, -36.3, -29.6], "CCSD(T)": [-45.7, -36.3, -29.6]}}}}, "simulated_growth": {"about": "Simulated every 25 °C. Growth is the metal's atoms a nm² in the last cycle, and counts from 0.15. It's unlimited, as in chemical vapour deposition, if it's over 30 or if a dose of the precursor by itself still deposits over a quarter as much after 200 to 1,900 s of it, on the shared steps, which lack any traps or routes that this cycle's add. That deposit may then still be changing, by tenfold or more. What one reactant deposits otherwise is named at about that share, and etching is a net loss of the metal. Such rates assume an endless supply of gas. Self-limited growth needn't be saturated, since the cycle may clear the residues that stop a reactant by itself. A window is where growth is self-limited, the metal's share of the deposit is within 9 at.% of the film's, the precursor doesn't go on depositing with its residues, and no foreign solid is named. One is named only if it's favoured at the end of every dose (in unlimited growth, of the precursor's), among the elements and the incomplete set of compounds, nearly all binary, that were calculated. The face also has to hold over one atom a nm² of each of its foreign elements, even if only in whole ligands, so a solid may be favoured within a window too. Of several, the one that gains most for each of its atoms is named, though another may be more stable. All four functionals put every checked deposition from a halide, a carbonyl or RuO4 too far uphill, by about half of its enthalpy's mean size, so a lack of growth, or etching, may be false even where they agree.", "doubt": "The precursor's carbon has no sink in the model's main runs, so any that stays shuts the face, and limits the growth by assumption. A lack of deposition by the precursor alone, or a window's upper end, is therefore no sign that it's stable. In the other limit, if its carbon can also become graphite with no barrier, which may be too easy, the precursor alone first goes on depositing at 150 °C in rev-vdW-DF2. Only bare C atoms and chains become graphite, so any other fragments can jam the face, and delay that by over 100 K. Whether rev-vdW-DF2 has a window rests on which adsorbates are assumed to crowd each other.", "rev-vdW-DF2": {"outcomes": {"50 to 175 °C": "no growth of Rh, with solid C favoured", "200 to 250 °C": "self-limited growth, with solid C favoured", "300 to 650 °C": "unlimited growth, with solid C favoured"}, "°C": [100, 150, 200, 250, 300, 350, 400], "Rh in a cycle": [0, 0, 0.21, 3.0, 6.3, 17, 53], "Rh from the precursor alone, with no sink for its carbon": [0.0079, 0, 0.009, 0.26, 1.7, 11, 47], "Rh from the precursor alone, if its residues can form solids, and its carbon graphite, with no barrier": [0.013, 1.1, 26, 460, 4900, 30000, 100000], "still_changing_in_the_last_cycle": "100 °C", "earlier_cycles_that_did_grow_where_the_last_doesn't,_if_ten_or_more": {"125 °C": 12}, "C left in broken ligands by its first dose": [5.2, 6.8, 14, 12, 11, 11, 11], "at_175_°C_where_the_cycles_give_no_growth": {"left_on_each_nm2": {"O*": 7.8, "CH3C*": 5.6, "CH*": 1.3, "CHC*": 0.83}, "most_limiting_step": "H2* → H2(g), in the dose and purge of H2O. Its barrier on the bare face is 0.47 eV. Made ten times faster both ways, it raises the growth a few cycles later from 0.029 to 0.087, the most of 29 tried that pile up no residue. Over the last 20 of 200 more cycles the mean growth is 0.087 with that haste, and 0.029 without."}}, "r²SCAN+rVV10": {"outcomes": {"50 to 200 °C": "no growth of Rh, with solid C favoured", "225 to 300 °C": "self-limited growth, with solid C favoured", "325 °C": "self-limited growth", "350 to 650 °C": "unlimited growth, with solid C favoured"}, "°C": [100, 150, 200, 250, 300, 350, 400], "Rh in a cycle": [0.014, 0, 0.023, 0.69, 4.2, 7.4, 20], "Rh from the precursor alone, with no sink for its carbon": [0, 0.029, 0, 0.042, 0.4, 2.4, 14], "Rh from the precursor alone, if its residues can form solids, and its carbon graphite, with no barrier": [0.0082, 0.077, 3.3, 69, 860, 7000, 40000], "still_changing_in_the_last_cycle": "100 °C", "C left in broken ligands by its first dose": [8.6, 6.2, 9.4, 14, 12, 12, 12], "at_200_°C_where_the_cycles_give_no_growth": {"left_on_each_nm2": {"O*": 7.6, "CH3C*": 6.0, "CH*": 1.0, "CHC*": 0.86}, "most_limiting_step": "H2* → H2(g), in the dose and purge of H2O. Its barrier on the bare face is 0.65 eV. Made ten times faster both ways, it raises the growth a few cycles later from 0.023 to 0.081, the most of 27 tried that pile up no residue. Over the last 20 of 200 more cycles the mean growth is 0.081 with that haste, and 0.023 without."}}, "optB88-vdW": {"outcomes": {"50 to 175 °C": "no growth of Rh, with solid C favoured", "200 to 650 °C": "unlimited growth, with solid C favoured"}, "°C": [100, 150, 200, 250, 300, 350, 400], "Rh in a cycle": [0, 0.0061, 0.32, 5.2, 26, 150, 510], "Rh from the precursor alone, with no sink for its carbon": [0.021, 0, 0.16, 2.5, 22, 140, 510], "Rh from the precursor alone, if its residues can form solids, and its carbon graphite, with no barrier": [0.02, 2.9, 15, 160, 2500, 26000, 120000], "still_changing_in_the_last_cycle": "100 °C", "earlier_cycles_that_did_grow_where_the_last_doesn't,_if_ten_or_more": {"125 °C": 10}, "C left in broken ligands by its first dose": [9.2, 9.7, 15, 12, 11, 10, 10], "at_175_°C_where_the_cycles_give_no_growth": {"left_on_each_nm2": {"O*": 7.9, "CH3C*": 6.7, "CH*": 0.51, "CHC*": 0.45}, "most_limiting_step": "C2H2* → C2H2(g), in the dose and purge of H2O. Its barrier on the bare face is 2.71 eV. Made ten times faster both ways, it raises the growth a few cycles later from 0.052 to 0.14, the most of 30 tried that pile up no residue. Over the last 20 of 200 more cycles the mean growth is 0.14 with that haste, and 0.052 without."}}, "RPBE": {"outcomes": {"50 to 275 °C": "no growth of Rh, with solid C favoured", "300 to 325 °C": "self-limited growth, with solid C favoured", "350 °C": "self-limited growth", "375 to 450 °C": "no growth of Rh, with solid C favoured", "475 to 525 °C": "self-limited growth, with solid C favoured", "550 to 650 °C": "self-limited growth"}, "°C": [100, 150, 200, 250, 300, 350, 400], "Rh in a cycle": [0, 0, 0, 0.037, 0.31, 1.2, 0.064], "Rh from the precursor alone, with no sink for its carbon": [0.0064, 0, 0, 0, 0, 0, 0], "Rh from the precursor alone, if its residues can form solids, and its carbon graphite, with no barrier": [0.021, 0.55, 3.9, 23, 150, 210, 120], "still_changing_in_the_last_cycle": "250 °C", "C left in broken ligands by its first dose": [1.8, 1.8, 2.5, 3.0, 2.8, 2.6, 2.5], "at_275_°C_where_the_cycles_give_no_growth": {"left_on_each_nm2": {"O*": 4.0, "C*": 3.0}, "most_limiting_step": "OH* + C* → COH*, in the dose and purge of H2O. Its barrier on the bare face is 0.98 eV. Made ten times faster both ways, it raises the growth a few cycles later from 0.12 to 0.2, the most of 27 tried that pile up no residue. Over the last 20 of 200 more cycles the mean growth is 0.19 with that haste, and 0.12 without."}}, "rev-vdW-DF2, if every adsorbate crowds every other": {"50 to 200 °C": "no growth of Rh, with solid C favoured", "225 to 650 °C": "unlimited growth, with solid C favoured"}}, "one_simulated_cycle": {"about": "Cycle 4 of rev-vdW-DF2's simulation at 275 °C, on each nm². Only the largest amounts are given.", "doses": [{"dose": "Rh(acac)(CO)2", "gases_given_off_less_taken_up": {"CO(g)": 14, "H2(g)": 12, "CO2(g)": 5.0, "Rh(acac)(CO)2(g)": -4.6, "C2H2(g)": 1.0, "H2O(g)": 0.5, "CH2CO(g)": 0.47}, "left_after_its_purge": {"CHC*": 3.0, "CH*": 1.6, "C2*": 1.5, "O*": 1.4, "C*": 0.28}}, {"dose": "H2O", "gases_given_off_less_taken_up": {"H2(g)": 29, "H2O(g)": -27, "CO2(g)": 10, "CO(g)": 0.31, "C2H2(g)": 0.013}, "left_after_its_purge": {"O*": 7.7, "C*": 0.67}}]}, "simulated_window_up_to_400_°C": {"rev-vdW-DF2": "275 °C", "r²SCAN+rVV10": "325 °C", "optB88-vdW": "none", "RPBE": "350 °C", "agreement": "The functionals disagree on whether there is one.", "rev-vdW-DF2, if every adsorbate crowds every other": "none", "what the precursor's own deposition leaves of each window if its carbon can also become graphite with no barrier": {"rev-vdW-DF2": "none", "r²SCAN+rVV10": "none", "RPBE": "none"}, "caveat": "Within rev-vdW-DF2's window, a long dose of the precursor by itself favours solid C. It might go on decomposing on that solid, which the model can't show, so a real window may end far lower.", "solids_within_a_cycle": "At 275 °C rev-vdW-DF2 favours solid C after Rh(acac)(CO)2, by 1.16 eV an atom. The model keeps such atoms on top, for another dose to remove, so a real film may be less pure, or that solid.", "self-limited growth, without the window's other conditions": {"rev-vdW-DF2": "200 to 275 °C", "r²SCAN+rVV10": "225 to 325 °C", "optB88-vdW": "none", "RPBE": "300 to 350 °C"}}}